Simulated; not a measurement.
{"formula": "PtP2", "space_group": "Pnnm", "property": "relaxed structure and formation energy", "method": {"name": "r²SCAN", "program": "dft", "known_error": "On compounds other than oxides and halides in our tests, it missed measured formation enthalpies by 0.06 eV per atom and volumes by 1.6% on average. Its competing phases and elements may have used any of our builds. Put on one zero, their energies agreed within 0.13 meV per atom in nine of ten, but about one magnetic run in fifty ended in another state."}, "notes": ["A learned potential took the relaxation's first steps, and DFT finished it. No distortion of lower symmetry was looked for, except any that an order of spins or orbitals brings, so the crystal may be unstable against one.", "The values with spin–orbit coupling rest on a further run, with no atom moved. All the others leave it out.", "The hull is built from a list of measured and predicted phases of these elements, in the same method. Most of those were relaxed by a learned potential and then loosely by DFT, which in a few left the potential's cell as it was.", "In our tests the cohesive energies of 22 transition metals missed by 0.4 eV per atom on average, and a compound carries its elements' errors in proportion.", "The formation energy is relative to fcc Pt and black P (measured enthalpies usually start from red P or else from white P, which lies higher)."], "caution": "Some of these results are doubtful; see the notes after them.", "structure": {"cell": {"a": 4.542, "b": 5.733, "c": 3.701}, "sites": [["Pt", "2a", 0, 0, 0], ["P", "4g", 0.1938, 0.386, 0]], "relaxed_in": "r²SCAN", "before_relaxation": {"source": "a calculated one from the Alexandria database", "space_group": "Pnnm", "cell": {"a": 4.548, "b": 5.762, "c": 3.733}, "sites": [["Pt", "2a", 0, 0, 0], ["P", "4g", 0.1943, 0.3863, 0]]}}, "values": {"formation_energy_eV_per_atom": -0.754, "energy_above_hull_meV_per_atom": 40, "cohesive_energy_eV_per_atom": 4.9, "band_gap_eV": 0.17, "gap_is_direct": false, "least_direct_gap_eV": 1.35, "density_g_per_cm3": 8.86, "volume_Å3_per_atom": 16.06, "magnetic_order": "none", "formation_energy_with_spin_orbit_eV_per_atom": -0.755, "band_gap_with_spin_orbit_eV": 0.15, "least_direct_gap_with_spin_orbit_eV": 1.32, "dimensions_of_bonding": 3, "is_polar": false, "nearest_neighbours_Å": {"P–P": 2.19, "Pt–P": 2.38}, "neighbours": {"Pt": "6 P (2 at 2.38 and 4 at 2.41 Å) [PtP₆ octahedron, angles 79 to 101°]", "P": "1 P at 2.19 Å and 3 Pt (1 at 2.38 and 2 at 2.41 Å)"}, "shortest_distances_of_other_pairs_Å": {"Pt–Pt": 3.7}, "lowest_mixture_of_other_formulas": [{"formula": "PtP3", "space_group": "Im-3", "share_of_atoms": 0.821, "formation_energy_eV_per_atom": -0.441, "structure_is_by_analogy": true}, {"formula": "Pt5P2", "space_group": "C2/c", "share_of_atoms": 0.179, "formation_energy_eV_per_atom": -0.445, "structure_is_from": "the Materials Project"}], "energy_above_that_mixture_meV_per_atom": -312}, "measured": ["Measured on PtP2 (Pa-3): density 9.01 g/cm³ (298 K).", "Measured on PtP2 (Pa-3): density 9.245 g/cm³ (x-ray).", "Measured on P2Pt (Pa-3): volume 15.40 Å³/atom (diffraction)."], "notes_on_the_results": {"notes": ["With a gap as narrow as this crystal's, r²SCAN can put the wrong valley lowest, as it does in Ge.", "Through its 6 P, Pt shares edges with 2 Pt, and corners with 8 Pt (Pt–P–Pt 118°).", "The crystal lies 40 meV per atom above another structure of this formula, a measured one (COD 9015002) in space group Pa-3. That structure has a formation energy of −0.794 eV per atom and 15.6 Å³ per atom, and is listed with 12 atoms in its primitive cell. On its own mesh of k-points, that structure's gap is 1.3 eV in r²SCAN.", "No moments survive from a start with parallel spins.", "The band gap is indirect, from a point near k = (0.39, 0.01, 0) to the zone-boundary point k = (0, 0.5, 0.5). The least direct gap lies at a point near k = (0.39, 0, 0.02). Here k is in the reciprocal axes of the conventional cell.", "In r²SCAN, a gap as narrow as this crystal's is often half the real one, or less."]}, "run_times": {"relaxation_and_ground_state": ["The learned potential PET-MAD, first guess at the structure, which DFT may not use (6 atoms): 14 s on 4 vCPUs (AMD EPYC).", "r²SCAN single point, 3 runs (6 atoms): from 5 s (120 k-points) to 9 s (400 k-points) on 4 vCPUs (AMD EPYC), summing to 21 s.", "r²SCAN relaxation (6 atoms, 96 k-points, 5 steps): 8 s on 4 vCPUs (AMD EPYC).", "r²SCAN single point with band energies, 4 runs (6 atoms, 240 k-points): from 6 s (bands at 15 k-points) to 11 s (bands at 232 k-points) on 4 vCPUs (AMD EPYC), summing to 34 s.", "r²SCAN+SOC single point with band energies (6 atoms, 120 k-points, bands at 15 k-points): 9 s on 4 vCPUs (AMD EPYC).", "Together these used 5.7 vCPU-minutes."]}}